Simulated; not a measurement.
{"formula": "Ga2GeTe", "space_group": "I-42d", "property": "Pockels effect", "method": {"name": "r²SCAN perturbation theory for χ⁽²⁾, the Raman tensors and the Born charges, and r²SCAN+rVV10 finite displacements for the vibrations at Γ, in a clamped cell at 0 K and at low optical frequency", "program": "The DFT code, with our own scripts for combining those by Veithen, Gonze and Ghosez's formula", "known_error": "The error of these figures isn't known, since our tests against measurement counted no such run."}, "notes": ["The values leave out spin–orbit coupling.", "The remaining notes are on the crystal's structure and ground state.", "Without spin–orbit coupling, a narrow gap in r²SCAN+rVV10 of a compound of Sb, Te, Hg or Tl can be too wide as well as too narrow.", "With spin–orbit coupling a gap in r²SCAN+rVV10 is usually too narrow, so it needn't be nearer the real one than the gap without."], "caution": "Some of these results are doubtful; see the notes after them.", "structure": {"cell": {"a": 5.934, "c": 11.883}, "sites": [["Ga", "8d", 0.2056, 0.25, 0.125], ["Ge", "4a", 0, 0, 0], ["Te", "4b", 0, 0, 0.5]], "relaxed_in": "r²SCAN+rVV10", "starting_structure": "a calculated one from the Alexandria database"}, "values": {"largest_r_pm_per_V": null, "largest_n3r_pm_per_V": null, "largest_n3r_over_the_permittivity_along_the_field_pm_per_V": null}, "ground_state": {"method": "r²SCAN+rVV10", "program": "dft", "energy_above_hull_meV_per_atom": 0, "magnetic_order": "none"}, "notes_on_the_results": {"notes": ["This run failed a check, so its figures are only in these notes, as calculated, and aren't given as values. The program's own bound on the numerical error of its third-order response, in r²SCAN, stayed over a quarter of the largest entry on the meshes that were tried.", "The electrons' response keeps r²SCAN's own gap, which is about 0.8 eV on its k-mesh, though a mesh can miss the band edges. The cell is clamped, as above its acoustic resonances, so the part that a piezoelectric strain adds is left out.", "r in pm/V, with its electrons' and its ions' parts in brackets, and x, y and z along a, b and c: r₄₁ = +4.94 (+5.37, −0.43), r₆₃ = +4.94 (+5.26, −0.32), and symmetry gives the rest.", "The largest coefficient for any polarisation of the light and direction of the field is 5.71 pm/V, for light polarised at θ = 55° from z and φ = 45° from x, and a field at θ = 55° from z and φ = 45° from x. The clamped permittivity along that field is 16.1.", "Of that coefficient, taken as positive, the electrons give +6.16 pm/V and the ions −0.45. The ions' largest parts come from the vibrations at 231 cm⁻¹ (−0.27 pm/V, with its kinetic energy 59% on Ge and 38% on Ga), 281 cm⁻¹ (−0.18 pm/V, with 50% on Ga and 49% on Ge) and 296 cm⁻¹ (−0.15 pm/V, with 50% on Ga and 49% on Ge).", "The electrons' refractive index n at low frequency is 3.707 for light polarised across c and 3.670 along it. A field E changes the refractive index n by −n³rE/2.", "The product n³r reaches 288 pm/V, for about the same light and field as r.", "The ratio of n³r to the clamped permittivity along the field reaches 17.9 pm/V, for about the same light and field as r.", "The k-points, the basis and the real-space grids leave an error of up to about 51% of the largest entry of χ⁽²⁾ or of the Raman tensors. That is the program's own bound, whose part from the k-points was 2 to 25 times the true error in our tests."]}, "run_times": {"this_property": ["r²SCAN DFPT Raman tensors and χ⁽²⁾ with their ground state, 2 runs (8 atoms, 1,200-point k-mesh for the field's response in a reduced basis): 74 min (6×6×6 k-mesh) and 1.8 h (4×4×4 k-mesh) on 16 vCPUs.", "r²SCAN+rVV10 finite-difference Γ-point phonons with their ground state (8 atoms, 200 k-points): 1.8 min on 16 vCPUs (AMD EPYC).", "r²SCAN DFPT permittivity and Born charges with their ground state (8 atoms, 200 k-points, 2,240-point k-mesh for the field's response in a reduced basis): 20 min on 32 vCPUs (AMD EPYC).", "Together these used 60 vCPU-hours."]}}